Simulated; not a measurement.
{"formula": "Cu3V(PO4)4", "space_group": "Pm", "property": "Bader charges", "method": {"name": "r²SCAN, with Bader's analysis of the density", "program": "our DFT code", "known_error": "In our tests on over 100 crystals, our DFT code's and VASP's mean charges of an element differed by 0.01 e in the median, and by about 0.3 e at most, in perchlorates, where our DFT code's match a calculation with all the electrons."}, "notes": ["Sites are numbered by element in the order of the structure's list, and are given only where an element's atoms differ by 0.05 e or more.", "A Bader charge is not an oxidation state: in a salt it's usually smaller, and in an alloy it also counts how the atoms share the space.", "Our own script averages the atoms' charges, and gives any maximum of the density on a bond between two like atoms of a non-metal or metalloid to those atoms.", "Electrons between the atoms, as in an electride, count as an atom's unless the density has a maximum there.", "The remaining notes are on the crystal's structure and ground state.", "Without a U, r²SCAN can turn an insulating oxide or halide with moments into a metal.", "r²SCAN can give a metal moments that are too large, or that the real one lacks, and can choose the wrong order."], "caution": "The crystal's structure or ground state is in some doubt; see the notes after the results.", "structure": {"cell": {"a": 4.777, "b": 5.793, "c": 9.631, "beta": 90.28}, "sites": [["Cu", "1a", 0, 0, 0], ["Cu", "1a", 0.3535, 0, 0.5101], ["Cu", "1b", 0.5217, 0.5, 0.9488], ["V", "1b", 0.8922, 0.5, 0.4469], ["P", "1a", 0.5469, 0, 0.8191], ["P", "1a", 0.862, 0, 0.3147], ["P", "1b", 0.0475, 0.5, 0.1255], ["P", "1b", 0.3153, 0.5, 0.6326], ["O", "1a", 0.1753, 0, 0.3375], ["O", "1a", 0.2326, 0, 0.8408], ["O", "1a", 0.5949, 0, 0.6618], ["O", "1a", 0.7713, 0, 0.1658], ["O", "1b", 0.0909, 0.5, 0.2926], ["O", "1b", 0.2865, 0.5, 0.7855], ["O", "1b", 0.6204, 0.5, 0.5841], ["O", "1b", 0.733, 0.5, 0.1138], ["O", "2c", 0.1996, 0.2895, 0.0671], ["O", "2c", 0.1494, 0.3024, 0.5565], ["O", "2c", 0.7057, 0.2052, 0.8889], ["O", "2c", 0.7284, 0.216, 0.3925]], "relaxed_in": "r²SCAN", "starting_structure": "a calculated one from the Materials Project"}, "values": {"mean_charges_e": {"Cu": 1.43, "V": 2.37, "P": 3.86, "O": -1.38}, "charges_of_unlike_sites_e": {"Cu1": 1.5, "Cu2": 1.34, "Cu3": 1.44, "O1": -1.43, "O2": -1.42, "O3": -1.42, "O4": -1.43, "O5": -1.22, "O6": -1.45, "O7": -1.37, "O8": -1.42, "O9": -1.41, "O10": -1.36, "O11": -1.37, "O12": -1.33}, "mean_basin_volumes_Å3": {"Cu": 8.8, "V": 6.7, "P": 2.8, "O": 13.9}}, "ground_state": {"method": "r²SCAN", "program": "our DFT code", "energy_above_hull_meV_per_atom": 86, "magnetic_order": "ferrimagnetic", "kind_of_order_is_decided_in_this_method": false}, "notes_on_the_results": {"notes": ["The remaining notes are on the crystal's structure and ground state.", "The magnetic order is undecided, since the lowest states are too close to rank with confidence."]}, "run_times": {"this_property": ["Our DFT code, r²SCAN single point with Bader charges (24 atoms, 384 k-points, spin-polarised): 2.9 min on 16 vCPUs (AMD EPYC)."]}}